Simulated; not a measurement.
{"formula": "MgZr2Pt", "space_group": "P4mm", "property": "electric field gradients and quadrupole couplings", "method": {"name": "r²SCAN", "program": "dft", "known_error": "These runs use's own PAW data, which differ from the ground state's."}, "notes": ["The gradients are for atoms at rest. Vzz is the tensor's principal value of largest size. A coupling is the size of eQVzz/h, for the isotope's tabulated quadrupole moment Q (Stone, IAEA, INDC(NDS)-0833, 2021). A site's number counts its element's sites in the structure's order.", "Spin–orbit coupling is left out, which can move the gradients at and beside Pt. In our tests it moved some heavy elements' by next to nothing, and Bi's in Bi₂Se₃ by over half.", "We haven't compared a gradient at Pt with measurement, so the known error doesn't cover it."], "caution": "Some of these results are doubtful; see the notes after them.", "structure": {"cell": {"a": 3.329, "c": 7.278}, "sites": [["Mg", "1a", 0, 0, 0], ["Zr", "1a", 0, 0, 0.4221], ["Zr", "1b", 0.5, 0.5, 0.7051], ["Pt", "1b", 0.5, 0.5, 0.211]], "relaxed_in": "r²SCAN", "starting_structure": "a calculated one from the Alexandria database"}, "values": {"sites": {"Mg": {"Vzz_1e21_V_per_m2": 0.1, "asymmetry": 0.0, "isotope": "25Mg", "quadrupole_coupling_size_MHz": 0.47, "highest_NQR_line_MHz": 0.141}, "Zr1": {"Vzz_1e21_V_per_m2": 4.37, "asymmetry": 0.0, "isotope": "91Zr", "quadrupole_coupling_size_MHz": 18.6, "highest_NQR_line_MHz": 5.58}, "Zr2": {"Vzz_1e21_V_per_m2": 3.54, "asymmetry": 0.0, "isotope": "91Zr", "quadrupole_coupling_size_MHz": 15.1, "highest_NQR_line_MHz": 4.52}, "Pt": {"Vzz_1e21_V_per_m2": -16.0, "asymmetry": 0.0, "Vzz_axis": "along c"}}}, "ground_state": {"method": "r²SCAN", "program": "dft", "energy_above_hull_meV_per_atom": 89, "magnetic_order": "none"}, "notes_on_the_results": {"notes": ["By Löwdin's projections in the DFT code, Pt's d orbitals hold 9.13 electrons, and dxy + dx²−y² − (dxz + dyz)/2 − dz² is +0.03, with z along the axis of Vzz. These counts move charge from anions to cations, so they compare only between sites with like neighbours, and to about 0.03 electron. A positive imbalance makes Vzz more positive, but uneven p orbitals, which aren't counted, often outweigh it.", "The gradient at Pt is what is left of large parts that cancel.", "At Mg, Zr1 and Zr2, a coarser mesh of k-points may change the gradient by up to a quarter, or by 0.04 × 10²¹ V/m² where it is small."]}, "run_times": {"this_property": ["r²SCAN single point with electric field gradients (4 atoms, 12,500 k-points): 44 s on 4 vCPUs (AMD EPYC).", "r²SCAN single point with electric field gradients on a coarser k-mesh as a check (4 atoms, 4,624 k-points): 36 s on 4 vCPUs (Intel Xeon).", "r²SCAN single point (4 atoms, 2,700 k-points): 26 s on 4 vCPUs (AMD EPYC).", "Together these used 7.1 vCPU-minutes."]}}